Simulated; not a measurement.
{"formula": "MgSiN2", "space_group": "Pna2_1", "property": "dielectric response", "method": {"name": "r²SCAN perturbation theory, at 0 K", "program": "dft", "known_error": "In our tests against measurements, in r²SCAN, electronic permittivities of main-group and closed-shell compounds were typically 4% too high (65 crystals), and static ones under 20 were 4% off (85, mostly measured at room temperature)."}, "notes": ["The indices and the reflectance, at normal incidence, hold well below the gap and above the vibrations, and the polarisability is by Clausius and Mossotti's relation. A single permittivity is a mean over directions, and the single index and the reflectance follow from the mean electronic permittivity. The principal indices are listed lowest first, and the birefringence is their spread.", "Tensors have x along a and y in the plane of a and b, and a Born tensor is that of the atom at its site's listed position, with a row for each direction of the field. An element's sites are numbered in the structure's order.", "The listed frequencies are harmonic, at Γ and transverse, with each degenerate set given once. Stability away from Γ wasn't calculated.", "The static permittivity is for a cell that keeps its shape, so it leaves out any part from a piezoelectric strain.", "The remaining notes are on the crystal's structure and ground state.", "The gap in r²SCAN is typically 20 to 30% too narrow, by our tests."], "caution": "The crystal's structure or ground state is in some doubt; see the notes after the results.", "structure": {"cell": {"a": 5.271, "b": 6.454, "c": 4.985}, "sites": [["Mg", "4a", 0.0846, 0.1228, 0], ["Si", "4a", 0.0701, 0.6255, 0.0124], ["N", "4a", 0.0484, 0.5953, 0.3594], ["N", "4a", 0.1094, 0.1557, 0.423]], "relaxed_in": "r²SCAN", "starting_structure": "a calculated one from the Materials Project"}, "values": {"static_permittivity": 8.32, "electronic_permittivity": 4.08, "ionic_permittivity": 4.24, "refractive_index": 2.02, "principal_refractive_indices": [2.004, 2.021, 2.034], "birefringence": 0.03, "reflectance_below_the_gap": 0.114, "electronic_polarisability_Å3_per_formula_unit": 5.13, "static_permittivity_tensor": [[8.1, 0, 0], [0, 7.51, 0], [0, 0, 9.34]], "electronic_permittivity_tensor": [[4.08, 0, 0], [0, 4.02, 0], [0, 0, 4.14]], "born_charges_e": [{"site": "Mg", "mean": 1.97, "tensor": [[1.9, 0.03, -0.02], [-0.04, 1.94, 0], [-0.03, -0.04, 2.07]]}, {"site": "Si", "mean": 3.11, "tensor": [[3.18, -0.18, -0.05], [0.18, 3.04, -0.18], [0.08, 0.22, 3.12]]}, {"site": "N1", "mean": -2.53, "tensor": [[-2.06, -0.11, 0.17], [-0.29, -2.5, 0.47], [0.18, 0.48, -3.02]]}, {"site": "N2", "mean": -2.56, "tensor": [[-3.02, 0.46, -0.09], [0.49, -2.47, -0.14], [-0.04, -0.13, -2.18]]}], "infrared_active_frequencies_cm-1": [227, 228, 292, 297, 306, 318, 332, 354, 361, 402, 413, 444, 470, 504, 519, 523, 526, 536, 544, 602, 626, 637, 689, 712, 713, 750, 787, 838, 850, 861, 907, 917, 968], "permittivity_that_each_adds": [0.0, 0.0, 0.01, 0.0, 0.0, 0.01, 0.63, 0.06, 0.19, 0.2, 0.01, 0.03, 0.0, 0.01, 0.19, 0.08, 0.12, 0.3, 0.03, 0.55, 0.03, 0.0, 0.11, 0.1, 0.38, 0.35, 0.0, 0.0, 0.31, 0.22, 0.24, 0.05, 0.04], "other_optical_frequencies_cm-1": [223, 248, 324, 365, 407, 448, 570, 586, 647, 759, 896, 926], "highest_polar_longitudinal_frequency_cm-1": 1036}, "measured": ["The measured static permittivity is 9.5, the lower end of a range up to 10, by dielectric measurements, on a dense polycrystal (Lences et al., 2005).", "A static permittivity can change greatly with temperature where a phonon is soft.", "Measured: highest zone-centre phonon 1026 cm⁻¹ (wurtzite-derived orthorhombic, powder, Raman)."], "ground_state": {"method": "r²SCAN", "program": "dft", "energy_above_hull_meV_per_atom": 0, "magnetic_order": "none"}, "notes_on_the_results": {"notes": ["Of the 4.24 that the ions add to the mean permittivity, 0.63 comes from the vibration at 332 cm⁻¹ (kinetic energy 67% Mg, 20% Si and 13% N), 0.55 from that at 602 cm⁻¹ (69% N and 26% Si) and 0.38 from that at 713 cm⁻¹ (51% Si and 49% N). The polar vibrations' mean frequency, weighted by what each adds and taken over inverse squares, is 511 cm⁻¹.", "The lowest optical vibration's kinetic energy is 43% Mg, 34% N and 23% Si, and the highest one's 81% N and 19% Si.", "The remaining notes are on the crystal's structure and ground state.", "Learned potentials relaxed some other structures of this formula and put them higher, and DFT didn't calculate them, so one may still be lower."]}, "run_times": {"this_property": ["r²SCAN DFPT Γ-point phonons, permittivity and Born charges with their ground state (16 atoms, 72 k-points, 288-point k-mesh for the field's response in a reduced basis): 4.5 min on 16 vCPUs (AMD EPYC)."]}}